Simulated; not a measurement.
{"formula": "Eu2MgH6", "space_group": "P-3m1", "property": "Bader charges", "method": {"name": "r²SCAN, with Bader's analysis of the density", "program": "our DFT code", "known_error": "In our tests on over 100 crystals, our DFT code's and VASP's mean charges of an element differed by 0.01 e in the median, and by about 0.3 e at most, in perchlorates, where our DFT code's match a calculation with all the electrons."}, "notes": ["A Bader charge is not an oxidation state: in a salt it's usually smaller, and in an alloy it also counts how the atoms share the space.", "Our own script averages the atoms' charges, and gives any maximum of the density on a bond between two like atoms of a non-metal or metalloid to those atoms.", "The remaining notes are on the crystal's structure and ground state.", "r²SCAN can make the volume of a compound of divalent Eu 5% too small.", "r²SCAN puts europium's filled 4f states too high, so the real gap may be much wider than r²SCAN's.", "r²SCAN can choose the wrong magnetic order, or give one to a crystal that really has none."], "values": {"mean_charges_e": {"Eu": 1.41, "Mg": 1.65, "H": -0.74}, "mean_basin_volumes_Å3": {"Eu": 19.1, "Mg": 5.6, "H": 9.7}}, "structure": {"cell": {"a": 5.382, "c": 4.068}, "sites": [["Eu", "2d", "1/3", "2/3", 0.2612], ["Mg", "1a", 0, 0, 0], ["H", "6i", 0.1797, 0.8203, 0.7627]], "relaxed_in": "r²SCAN", "starting_structure": "a calculated one from the Materials Project"}, "ground_state": {"method": "r²SCAN", "program": "our DFT code", "energy_above_hull_meV_per_atom": 7, "magnetic_order": "ferromagnetic"}, "run_times": {"this_property": ["Our DFT code, r²SCAN single point with Bader charges (9 atoms, 480 k-points, spin-polarised): 30 s on 4 vCPUs (AMD EPYC)."]}}